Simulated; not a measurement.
{"formula": "SI2O6", "space_group": "C2/c", "property": "dielectric response", "method": {"name": "r²SCAN perturbation theory for the field, and r²SCAN+rVV10 finite displacements for the vibrations, at 0 K", "program": "dft", "known_error": "In our tests against measurements, in r²SCAN, electronic permittivities of main-group and closed-shell compounds were typically 4% too high (65 crystals), and static ones from 20 to 40 were 16% off (20, mostly measured at room temperature)."}, "notes": ["The indices and the reflectance, at normal incidence, hold well below the gap and above the vibrations, and the polarisability is by Clausius and Mossotti's relation. A single permittivity is a mean over directions, and the single index and the reflectance follow from the mean electronic permittivity. The principal indices are listed lowest first, and the birefringence is their spread.", "Tensors have x along a and y in the plane of a and b, and a Born tensor is that of the atom at its site's listed position, with a row for each direction of the field. An element's sites are numbered in the structure's order.", "The listed frequencies are harmonic, at Γ and transverse, with each degenerate set given once. Stability away from Γ wasn't calculated.", "The values leave out spin–orbit coupling.", "The remaining notes are on the crystal's structure and ground state.", "The gap in r²SCAN+rVV10 is typically 20 to 30% too narrow, by our tests."], "structure": {"cell": {"a": 15.198, "b": 4.681, "c": 9.826, "beta": 125.14}, "sites": [["S", "4e", 0, 0.1852, 0.25], ["I", "8f", 0.1635, 0.2898, 0.7531], ["O", "8f", 0.0215, 0.3615, 0.1471], ["O", "8f", 0.0947, 0.0025, 0.3686], ["O", "8f", 0.2159, 0.4902, 0.1417]], "relaxed_in": "r²SCAN+rVV10", "starting_structure": "a calculated one from the Materials Project"}, "values": {"static_permittivity": 26.7, "electronic_permittivity": 4.82, "ionic_permittivity": 21.9, "refractive_index": 2.19, "principal_refractive_indices": [1.696, 2.393, 2.417], "birefringence": 0.722, "reflectance_below_the_gap": 0.14, "electronic_polarisability_Å3_per_formula_unit": 19.1, "static_permittivity_tensor": [[30.8, 0, -0.78], [0, 45.3, 0], [-0.78, 0, 3.82]], "electronic_permittivity_tensor": [[5.84, 0, -0.12], [0, 5.73, 0], [-0.12, 0, 2.88]], "born_charges_e": [{"site": "S", "mean": 5.05, "tensor": [[6.86, 0, 0.57], [0, 6.1, 0], [0, 0, 2.18]]}, {"site": "I", "mean": 3.82, "tensor": [[5.12, -0.21, -0.28], [0.27, 4.79, -2.57], [-0.13, -0.68, 1.55]]}, {"site": "O1", "mean": -2.27, "tensor": [[-3.05, -1.9, 0.38], [-1.8, -2.79, 0.43], [0.09, 0.13, -0.97]]}, {"site": "O2", "mean": -2.29, "tensor": [[-3.11, 1.89, -0.55], [1.77, -2.7, 0.4], [-0.07, 0.12, -1.06]]}, {"site": "O3", "mean": -1.79, "tensor": [[-2.39, 1.26, 0.16], [2.22, -2.36, -0.07], [0.11, -0.02, -0.61]]}], "infrared_active_frequencies_cm-1": [68, 85, 94, 104, 114, 158, 185, 189, 192, 216, 279, 403, 430, 433, 502, 513, 561, 565, 587, 630, 956, 1023, 1023, 1069], "permittivity_that_each_adds": [5.69, 0.5, 0.44, 2.62, 0.35, 5.21, 0.29, 0.92, 3.87, 0.01, 0.08, 0.0, 0.03, 0.04, 0.14, 0.48, 0.38, 0.01, 0.13, 0.03, 0.02, 0.26, 0.18, 0.17], "other_optical_frequencies_cm-1": [35, 37, 60, 72, 80, 102, 109, 119, 161, 181, 191, 197, 210, 281, 404, 428, 440, 492, 512, 563, 565, 587, 639, 958, 1025, 1026, 1087], "highest_polar_longitudinal_frequency_cm-1": 1148}, "ground_state": {"method": "r²SCAN+rVV10", "program": "dft", "energy_above_hull_meV_per_atom": 0, "magnetic_order": "none"}, "notes_on_the_results": {"notes": ["Light that passes straight through the layers has indices of 2.393 and 2.415, which differ by 0.022.", "For a field straight across the layers the static permittivity is 3.82. Of the 21.9 that the ions add to the mean permittivity, 5.69 comes from the vibration at 68 cm⁻¹ (kinetic energy 71% O, 17% I and 12% S), 5.21 from that at 158 cm⁻¹ (74% O and 23% I) and 3.87 from that at 192 cm⁻¹ (86% O and 11% I). The polar vibrations' mean frequency, weighted by what each adds and taken over inverse squares, is 105 cm⁻¹.", "The lowest optical vibration's kinetic energy is 79% I and 18% O, and the highest one's 55% O and 44% S.", "The structure's symmetry forbids piezoelectricity."]}, "run_times": {"this_property": ["r²SCAN+rVV10 finite-difference Γ-point phonons with their ground state (18 atoms, 60 k-points): 2.5 min on 16 vCPUs (AMD EPYC).", "r²SCAN DFPT permittivity and Born charges with their ground state (18 atoms, 60 k-points, further k-points of its own for the field's response): 42 s on 16 vCPUs (AMD EPYC).", "Together these used 51 vCPU-minutes."]}}